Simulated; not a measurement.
{"kind": "a ferroelectric domain wall in a random alloy", "material": "Al₀.₅₈₃Sc₀.₄₁₇N", "phase": "wurtzite (P6₃mc), whose non-polar parent has flat hexagonal layers. That phase is assumed, and needn't be the stable one, nor switch in practice", "condition": "on its own relaxed lattice", "wall": "180° wall on (10-10), the zigzag inversion boundary IDB*", "method": "Plane-wave PAW DFT at 0 K, with no applied field and no zero-point energy, in the DFT code, whose builds are named with the runs below. The main method is r²SCAN+rVV10, on whose forces the structures were relaxed. The periodic cell has 216 sites and two walls, and is 26 Å long. It holds one random arrangement (number 2), with the guests spread evenly over the planes, and its lattice is the single domain's, relaxed in the host's shape. The wall's energy is the mean of four walls, from two cells in which the domains have changed places, so that the alloy's local preference for either domain cancels. One wall was then put at four places, 2.9 Å apart, which climbing elastic bands join, with the wall held flat, so that all the rows of atoms in one plane reverse together. A wall that moves row by row meets lower barriers. The learned potential PET-MAD proposed starts and steps. It relaxed 6 shaken copies of each single domain, 11 of each place of the wall and several starting paths for each band, and DFT tried the lowest. A copy of a single domain in which a row had reversed wasn't counted, though in a rich alloy one can be lower. The values in r²SCAN, PBEsol, LDA and HSE06 are single points on the main method's structures, stretched as each one's lattice of the pure host is, which tend to agree better than separate relaxations would. In a rich alloy the pure host's stretch leaves the other methods under stress. The DFT code's energies are on a shifted 2×2×1 k-mesh, at a cutoff of 540 eV (510 in HSE06). Its search for lower electronic states was on for each of those points, which were closed shells, without spin.", "numerical_checks": "One arrangement in a small cell is only a sample. Along one series of AlScN the wall's energy strayed from a smooth trend by up to about 20%. Barriers hold only for the cell that is named, since in AlN eight lone defects' effects on one changed by 100% of their mean size, on average, in a cell of twice the area.", "series": ["The 180° wall on (10-10), the zigzag inversion boundary IDB*, in AlN alloyed with Sc, in arrangement 2, changing the share of its Al that is replaced", "The 180° wall on (10-10), the zigzag inversion boundary IDB*, in AlN with about 42% of its Al replaced, in arrangement 2, changing the guests"], "lab_check": "No measured barrier or binding energy was found, nor any directly measured wall energy, so those are unchecked. The main method met five of six marks on walls' structure and gap, which were set beforehand. At GaN's (10-10) wall one domain's Ga layers lie 7.5 pm along c from the other's N layers, against a measured 8 ± 1 (7% less), and the wall expands by 4.7 pm, against 0 ± 4, which is the miss (1.7% of the planes' spacing; Labat et al., doi:10.1021/acsnano.5b03857). That plane is lower than (11-20), as is seen. The gap there is unchanged within 0.4%, where luminescence suggests a fall of 0.55% (arXiv:1607.04036). That met its mark only barely, so small changes of a gap shouldn't be trusted. In GaN with 31% Sc, the steps between facing columns are 2% larger for the metals, and 15% smaller for N, than those imaged in a film that its authors modelled at that share (arXiv:2312.08645).", "wall_energy_mJ_per_m2": {"r²SCAN+rVV10": 111, "r²SCAN": 107, "PBEsol": 109, "LDA": 114, "HSE06": 104}, "mean_barrier_of_the_three_steps_in_both_directions_mJ_per_m2": {"r²SCAN+rVV10": 280, "r²SCAN": 281, "PBEsol": 243, "LDA": 254, "HSE06": 274}, "agreement": "The methods agree on the sign of the wall's energy, and span 9% of the largest value. The methods agree on the sign of the mean barrier to one step of the wall, and span 14% of the largest value.", "frame": "The wall lies in the xy plane, with the domain A above it and B below, and a step moves it upwards, so that B grows. From the non-polar parent, A's cations are shifted against its anions towards +x, and B's towards −x, and at a 90° wall both towards +z as well. A row is a line of atoms along x.", "steps": [{"band": 1, "cations_in_the_rows_that_reverse": {"Sc": 5, "Al": 7}, "barrier_upwards_and_downwards_eV": {"r²SCAN+rVV10": [1.618, 1.887], "r²SCAN": [1.628, 1.899], "PBEsol": [1.414, 1.618], "LDA": [1.456, 1.664], "HSE06": [1.585, 1.843]}}, {"band": 2, "cations_in_the_rows_that_reverse": {"Al": 7, "Sc": 5}, "barrier_upwards_and_downwards_eV": {"r²SCAN+rVV10": [1.761, 1.844], "r²SCAN": [1.769, 1.849], "PBEsol": [1.506, 1.601], "LDA": [1.553, 1.652], "HSE06": [1.711, 1.801]}}, {"band": 3, "cations_in_the_rows_that_reverse": {"Sc": 5, "Al": 7}, "barrier_upwards_and_downwards_eV": {"r²SCAN+rVV10": [1.735, 1.44], "r²SCAN": [1.748, 1.462], "PBEsol": [1.549, 1.268], "LDA": [1.604, 1.309], "HSE06": [1.704, 1.418]}}], "in_r²SCAN+rVV10": {"lattice_Å": {"a": 3.321, "c": 4.919}, "shift_between_the_domains_as_a_share_of_the_pure_host's": 0.787, "wall's_area_in_the_cell_Å2": 98.0, "pure_host's_wall_energy_mJ_per_m2": 257, "bonds_and_charges": {"about": "An ion's neighbours are the counter-ions within 1.27 times the mean of its three shortest bonds.", "in_a_single_domain": {"Sc": {"ions_by_number_of_neighbours": {"4": 41, "5": 4}, "shortest_mean_longest_bond_Å": [2.003, 2.095, 2.633], "least_and_most_Bader_charge": [1.86, 1.91]}, "N": {"least_and_most_Bader_charge": [-2.5, -1.8]}, "Al": {"ions_by_number_of_neighbours": {"4": 63}, "shortest_mean_longest_bond_Å": [1.847, 1.913, 2.042], "least_and_most_Bader_charge": [2.48, 2.5]}}, "within_2.9_Å_of_the_walls": {"Sc": {"ions_by_number_of_neighbours": {"4": 15, "5": 5}, "shortest_mean_longest_bond_Å": [1.996, 2.124, 2.62], "least_and_most_Bader_charge": [1.87, 1.91]}, "N": {"least_and_most_Bader_charge": [-2.49, -1.97]}, "Al": {"ions_by_number_of_neighbours": {"4": 28}, "shortest_mean_longest_bond_Å": [1.841, 1.909, 2.049], "least_and_most_Bader_charge": [2.48, 2.5]}}}}, "gap_on_the_k-mesh,_which_misses_Γ,_in_a_single_domain_and_with_the_walls_eV": {"r²SCAN+rVV10": [3.69, 3.55], "HSE06": [4.58, 4.42]}, "structure_in_r²SCAN+rVV10": {"about": "The atoms within 2.9 Å of the plane where the domains were joined, in Å.", "cell": [[9.838, 0.0, 0.0], [0.0, 9.964, 0.0], [-0.043, 1.827, 25.945]], "atoms": ["Sc -0.154 6.594 -2.014", "N 2.538 6.533 -2.027", "Al -0.294 0.045 -1.979", "N 2.721 0.245 -1.851", "Al -0.305 3.307 -1.957", "N 2.746 3.313 -1.813", "Sc 4.703 6.606 -1.971", "N 7.532 6.516 -2.037", "Al 4.634 0.128 -1.806", "N 7.672 0.058 -2.088", "Al 4.642 3.286 -1.889", "N 7.681 3.437 -1.863", "Sc 2.313 8.375 -1.000", "N 0.040 8.417 -0.964", "Al 2.122 1.777 -0.958", "N 0.127 1.677 -1.042", "Al 2.207 4.913 -1.012", "N 0.317 4.825 -1.102", "Sc 7.256 8.337 -1.039", "N 4.976 8.432 -0.934", "Sc 7.282 1.699 -0.889", "N 5.162 1.725 -0.918", "Al 7.088 4.963 -1.020", "N 5.186 4.856 -1.046", "Al 0.217 8.408 0.950", "N 2.106 8.399 0.985", "Al 0.232 1.724 0.913", "N 2.124 1.891 0.923", "Sc 0.104 4.980 0.917", "N 2.410 4.939 0.902", "Al 5.217 8.457 0.939", "N 7.149 8.524 1.007", "Al 5.221 1.713 1.021", "N 7.113 1.723 1.238", "Sc 5.037 4.992 0.963", "N 7.322 4.970 0.891", "Sc 2.625 10.113 1.896", "N -0.225 10.056 1.760", "Al 2.750 3.357 1.922", "N -0.330 3.234 1.854", "Sc 2.595 6.713 1.959", "N -0.087 6.802 2.022", "Al 7.690 10.045 1.948", "N 4.664 10.043 1.751", "Al 7.631 3.382 1.945", "N 4.648 3.242 2.011", "Sc 7.575 6.759 1.997", "N 4.762 6.866 1.870"]}, "run_times": ["r²SCAN+rVV10 relaxation of the unit cell, with starts or steps proposed by the learned potential PET-MAD, and its Berry phases (4 atoms): 26 s on 8 vCPUs (AMD EPYC).", "r²SCAN+rVV10 relaxations and elastic bands of a clean wall in the DFT code, with starts or steps proposed by the learned potential PET-MAD (36 atoms): 259 s on 8 vCPUs (AMD EPYC).", "r²SCAN+rVV10 single points, with a search for lower electronic states (36 atoms): 39 s on 8 vCPUs (AMD EPYC).", "r²SCAN+rVV10 relaxations of the alloy's two single domains, in the DFT code, with starts or steps proposed by the learned potential PET-MAD (216 atoms): 335 s on 16 vCPUs (AMD EPYC).", "r²SCAN+rVV10 relaxations of the alloy with the wall at one place, in the DFT code, with starts or steps proposed by the learned potential PET-MAD, 5 runs (216 atoms): 197 to 261 s each on 16 vCPUs (AMD EPYC).", "r²SCAN+rVV10 elastic bands of one step of the wall, in the DFT code, with starts or steps proposed by the learned potential PET-MAD, 3 runs (216 atoms): 987 to 1,593 s each on 16 vCPUs (AMD EPYC).", "r²SCAN+rVV10 single points, with a search for lower electronic states (216 atoms): 1,353 s on 16 vCPUs (AMD EPYC).", "r²SCAN relaxation of the unit cell, with starts or steps proposed by the learned potential PET-MAD, and its Berry phases (4 atoms): 22 s on 8 vCPUs (AMD EPYC).", "r²SCAN single points, with a search for lower electronic states (216 atoms): 1,143 s on 16 vCPUs (AMD EPYC).", "PBEsol relaxation of the unit cell, with starts or steps proposed by the learned potential PET-MAD, and its Berry phases (4 atoms): 20 s on 8 vCPUs (AMD EPYC).", "PBEsol single points, with a search for lower electronic states (216 atoms): 300 s on 16 vCPUs (AMD EPYC).", "LDA relaxation of the unit cell, with starts or steps proposed by the learned potential PET-MAD, and its Berry phases (4 atoms): 17 s on 8 vCPUs (AMD EPYC).", "LDA single points, with a search for lower electronic states (216 atoms): 401 s on 16 vCPUs (Intel Xeon).", "HSE06 relaxation of the unit cell, with starts or steps proposed by the learned potential PET-MAD (4 atoms): 19 s on 8 vCPUs (AMD EPYC).", "HSE06 single points, with a search for lower electronic states (216 atoms): 166 s on one H200."]}